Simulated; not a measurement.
{"title": "Diffusion of Mo through ScAl, by Sc vacancies", "series": ["Guests in ScAl, on the Sc site", "Mo in intermetallic compounds, on a host atom's site"], "method": "Plane-wave PAW DFT in our DFT code, in a neutral periodic cell of the ideal crystal, of fixed size, at 0 K, with no zero-point energy or spin–orbit coupling. The learned potential PET-OMat-S 1.0 proposed starting structures, and gives none of the values. r²SCAN relaxed them with quicker settings: a 2×2×2 k-mesh, a smearing of 0.2 eV, coarser grids, larger cores for a host's late metals, and plane waves that fade out around 390 eV. r²SCAN's energies are single points at those structures, on a 5×5×5 mesh (interpolated from a coarser one) with that cutoff at 450 eV and a search for lower electronic and magnetic states, and are extrapolated from a smearing of 0.1 eV to none. PBEsol, RPBE and optB86b-vdW gave single points on the coarse mesh, with spin only where r²SCAN has moments and with those structures stretched to each one's own lattice, and take r²SCAN's correction for the mesh. As a second code, VASP repeated r²SCAN's single points on the coarse mesh, at 600 eV and with its own PAW datasets, and takes the same correction. It's left out where its run seems to have lost the guest's moment, or didn't converge.", "search": "The potential found 8 forms and tried 51 paths between them. r²SCAN then made 9 relaxations, screened the saddles that could matter by single points, and made 6 climbing-image elastic bands, from bent starts. No saddle's vibrations were calculated. The search allows one vacancy, within 6.1 Å of the guest, and at most one host atom on a wrong site, so it leaves out clusters of vacancies. This is diffusion through the perfect lattice, while in a real film grain boundaries are often much faster.", "definitions": "The migration barrier is the highest saddle of the lowest path found on which the guest can travel without end, over the defect's lowest form. The pair has to travel as a whole, so the vacancy must also get round the guest, or leave it and come back. A binding energy is positive where the two attract. The activation energies are the highest saddle over the lone guest on its site, with and without the cost of making the vacancy, and hold at low temperature while few guests are paired. But where a vacancy costs less than the binding energy, most guests on these sites are paired in equilibrium, so the one with equilibrium vacancies counts from the pair, and equals the migration barrier. Clusters aren't allowed for. A guest that prefers another sort of site has to pay that difference too. A removed host atom goes to a reservoir at either of two limits. Each is where the host meets that pure element (hexagonal close-packed Sc; face-centred cubic Al) or, if that comes first, where the other element's vacancies cost nothing. Each method has its own limits, which are named as in r²SCAN. These are outer bounds, which ignore antisites, the host's other compounds and any that the guest would form. A relaxation volume is by how much the defect would swell a free crystal, and directions are on the conventional cell's three axes.", "known_errors": "Against measurements, the main method's activation energies with equilibrium vacancies, taken at a pure element's chemical potential or midway between the two and not at these records' narrower limits, were 51% off on average (2.25 eV, and at worst 101% too high, for Mo in MoSi₂) for 10 cases in TiC, ZrC, NbC, NiAl, MoSi₂, TiSi₂, CoSi₂ and TiN, and 9 were too high. That misses our mark for the values. The other functionals erred alike. The cell's size and the search's limits explain a part. The rest, which wasn't tested, is probably that real samples are off stoichiometry, and diffuse by clusters of defects or along boundaries. So diffusion in a real film may be many decades faster. The barrier wasn't checked apart from the other terms. In tests, a final mesh 1.6 times as dense moved 9 barriers by 0.01 eV on average (0.4% of their size, and 0.03 eV at most), and 21 vacancies' formation energies by 0.03 eV on average (1.4% of their size, and 0.13 eV at most). Cells of twice the size moved 14 barriers by 0.09 eV on average (3.0% of their size, and 0.39 eV at most), and 12 vacancies' formation energies by 0.07 eV on average (2.3% of their size, and 0.29 eV at most). VASP in our DFT code's place moved 7 barriers by 0.01 eV on average (0.3% of their size, and 0.02 eV at most), and 4 vacancies' formation energies by 0.01 eV on average (0.3% of their size, and 0.02 eV at most). The search can miss a lower path or form. Of 53 routes that a test searched again, twice as hard and with other potentials, 4 ended with a saddle or a resting form over 0.1 eV lower, and 2 with one that much higher, by up to 23% of the barrier. Binding energies are less sure in proportion. The denser mesh moved 7 of them by 0.03 eV on average (9% of their size, and 0.06 eV at most), and the larger cells moved 10 by 0.04 eV (10%, and 0.14 eV at most).", "doubts": ["Some of these results are doubtful; see the notes after them."], "host": {"name": "ScAl", "structure": "CsCl type", "space_group": "Pm-3m (221)", "r²SCAN lattice constants, Å": [3.371, 3.371, 3.371], "r²SCAN bulk modulus, GPa": 81, "supercell": "108 sites, at least 14.3 Å from their images", "formation energy, eV per atom": {"r²SCAN": -0.49, "PBEsol": -0.47, "RPBE": -0.43, "optB86b-vdW": -0.48, "r²SCAN in VASP": -0.49}, "r²SCAN mean Bader charges, e": {"Sc": 1.28, "Al": -1.28}, "r²SCAN chemical potentials, in eV from the pure elements'": {"Sc-rich": {"Sc": 0.0, "Al": -0.98}, "Al-rich": {"Sc": -0.98, "Al": 0.0}}}, "values": {"migration barrier, eV": {"r²SCAN": 2.03, "PBEsol": 1.9, "RPBE": 1.8, "optB86b-vdW": 1.92, "r²SCAN in VASP": 2.02}, "vacancy's formation energy, eV": {"against pure Sc": {"r²SCAN": 1.25, "PBEsol": 1.28, "RPBE": 1.04, "optB86b-vdW": 1.15, "r²SCAN in VASP": 1.26}, "Sc-rich": {"r²SCAN": 1.25, "PBEsol": 1.28, "RPBE": 1.04, "optB86b-vdW": 1.15, "r²SCAN in VASP": 1.26}, "Al-rich": {"r²SCAN": 0.26, "PBEsol": 0.35, "RPBE": 0.17, "optB86b-vdW": 0.2, "r²SCAN in VASP": 0.28}}, "activation energy with equilibrium vacancies, eV": {"Sc-rich": {"PBEsol": 2.64, "RPBE": 2.21, "optB86b-vdW": 2.46}, "Al-rich": {"r²SCAN": 2.03, "PBEsol": 1.9, "RPBE": 1.8, "optB86b-vdW": 1.92}}, "r²SCAN binding energy of a pair 5.84 Å apart, partly with the quicker settings, eV": 0.0, "the path's highest hop that moves the guest": {"in which": "the guest moves 3.32 Å", "its top over the lowest pair, eV": {"r²SCAN": 2.03, "PBEsol": 2.06, "RPBE": 1.84, "optB86b-vdW": 1.94, "r²SCAN in VASP": 2.03}}, "directions": "That barrier is for travel in all three dimensions."}, "rates": {"about": "Each is log₁₀ of a rate in s⁻¹, as ν exp(−E/kT) with that functional's energy. ν is 2.7 THz, the frequency in a sine-shaped well of the limiting hop's r²SCAN height, length and mass. That leaves out the entropy and the number of equivalent hops, which can add two or more decades, and an error of 0.1 eV is 0.75 decades at 400 °C.", "one pair's passages over the highest saddle": {"100 °C": {"r²SCAN": -15.0, "PBEsol": -13.2, "RPBE": -11.9, "optB86b-vdW": -13.5}, "400 °C": {"r²SCAN": -2.8, "PBEsol": -1.8, "RPBE": -1.0, "optB86b-vdW": -1.9}, "800 °C": {"r²SCAN": 2.9, "PBEsol": 3.5, "RPBE": 4.0, "optB86b-vdW": 3.4}}}, "the lowest form, in r²SCAN": {"form": "The guest is on a site of Al, 0.04 Å from its centre. Empty or shared site: Sc (2.9 Å from the guest). An atom of Al (2.7 Å from the guest) stands on a site of Sc.", "guest's nearest atoms' distances, Å": {"Al": [2.74, 2.96, 2.96, 2.96, 3.27, 3.3, 3.3], "Sc": [2.85, 2.85, 2.89, 2.93, 2.94, 2.94]}, "guest's Bader charge, e": -1.45, "guest's Bader volume, Å³": 26.5, "guest's moment, μB": 0.0, "relaxation volume, Å³": -17.1, "atoms around the guest (x y z from it, Å)": "Al -1.56 -1.56 1.62; Sc 1.59 -1.73 1.61; Sc -1.73 1.59 1.61; Sc 1.63 1.63 -1.73; Sc 1.67 1.67 1.73; Sc -1.64 1.81 -1.64; Sc 1.81 -1.64 -1.64; Al -0.30 -2.93 -0.30; Al -2.93 -0.30 -0.29; Al -0.29 -0.29 -2.93; Al -0.05 -0.05 3.27; Al 3.30 0.07 0.06; Al 0.06 3.30 0.06"}, "the highest saddle, in r²SCAN": {"on a hop in which": "the guest moves 3.32 Å", "guest's nearest atoms' distances, Å": {"Al": [2.56, 2.56, 2.56, 2.56]}, "guest's Bader charge, e": -1.43, "guest's Bader volume, Å³": 28.6, "guest's moment, μB": 1.14, "relaxation volume, Å³": -10.7, "guest's moment in the other methods, μB": {"PBEsol": 0.0, "RPBE": 0.0, "optB86b-vdW": 0.0}}, "path": {"about": "Energies here are r²SCAN's with the quicker settings, over form A, which is the lowest with the final ones. These hops can be repeated without end, and each round advances the guest by 2.38 Å along [1 0 -1] on average.", "forms": {"A": {"energy, eV": 0.0, "form": "The guest is on a site of Al, 0.04 Å from its centre. Empty or shared site: Sc (2.9 Å from the guest). An atom of Al (2.7 Å from the guest) stands on a site of Sc."}, "B": {"energy, eV": 0.34, "form": "The guest is on a site of Sc, 0.02 Å from its centre. Empty site: Sc (3.3 Å from the guest)."}, "C": {"energy, eV": 0.59, "form": "The guest is on a site of Sc, 0.4 Å from its centre. Empty site: Sc (4.4 Å from the guest)."}}, "hops": [{"from": "B", "to": "C", "in which": "an atom of Sc moves 3.63 Å", "top, eV": 1.72}, {"from": "C", "to": "B", "in which": "an atom of Sc moves 3.63 Å", "top, eV": 1.72}, {"from": "B", "to": "B", "in which": "the guest moves 3.32 Å", "top, eV": 1.96}]}, "notes_on_the_results": {"doubts": ["With the highest saddle the whole cell distorts (its far half by 0.19 Å), so that energy may depend much on the cell's size.", "The host's atoms are arranged otherwise in the lowest pair than round the lone vacancy. The other methods take r²SCAN's choice for each, which may itself make their binding energies differ."]}, "run_times": ["r²SCAN relaxation of the perfect supercell, in our DFT code (108 atoms): 83 s on 16 vCPUs (AMD EPYC).", "r²SCAN single points at the full cutoff, on the fine mesh with a search for lower electronic states, and on the coarse mesh, in our DFT code, 7 runs (107 to 108 atoms): 30 to 60 s each on one H100.", "single points in PBEsol, RPBE, optB86b-vdW, in our DFT code, 4 runs (107 to 108 atoms): 9 to 59 s each on one H100.", "relaxations of a reference crystal or molecule in each functional, in our DFT code, 8 runs (1 to 2 atoms): 5 to 20 s each on 8 vCPUs (AMD EPYC).", "a search for forms and paths with the learned potential PET-OMat-S 1.0, which only proposes structures (107 atoms): 338 s on 8 vCPUs (AMD EPYC).", "a stretch of the search for the lowest path, which is many r²SCAN relaxations and elastic bands, in our DFT code (107 atoms): 406 s on one H100.", "a search for single sites' forms with the learned potential PET-OMat-S 1.0, which only proposes structures, 2 runs (107 to 108 atoms): 91 to 115 s each on 4 vCPUs (AMD EPYC, Intel Xeon).", "r²SCAN relaxations of one site, in our DFT code, 2 runs (107 to 108 atoms): 159 to 1,123 s each on 8 vCPUs (AMD EPYC, AMD EPYC 9755)."]}